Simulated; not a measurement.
{"formula": "Mg2ZnSb2", "space_group": "P3m1", "property": "Pockels effect", "method": {"name": "r²SCAN perturbation theory for χ⁽²⁾, the Raman tensors, the Born charges and the vibrations at Γ, in a clamped cell at 0 K and at low optical frequency", "program": "The DFT code, with our own scripts for combining those by Veithen, Gonze and Ghosez's formula", "known_error": "The error of these figures isn't known, since our tests against measurement counted no such run."}, "notes": ["The remaining notes are on the crystal's structure and ground state.", "With spin–orbit coupling a gap in r²SCAN is usually too narrow, so it needn't be nearer the real one than the gap without."], "caution": "Some of these results are doubtful; see the notes after them.", "structure": {"cell": {"a": 4.437, "c": 7.246}, "sites": [["Mg", "1a", 0, 0, 0], ["Mg", "1b", "1/3", "2/3", 0.3668], ["Zn", "1c", "2/3", "1/3", 0.7526], ["Sb", "1a", 0, 0, 0.6124], ["Sb", "1c", "2/3", "1/3", 0.1493]], "relaxed_in": "r²SCAN", "starting_structure": "a calculated one from the Materials Project"}, "values": {"largest_r_pm_per_V": null, "largest_n3r_pm_per_V": null, "largest_n3r_over_the_permittivity_along_the_field_pm_per_V": null}, "ground_state": {"method": "r²SCAN", "program": "dft", "energy_above_hull_meV_per_atom": 19, "magnetic_order": "none"}, "notes_on_the_results": {"notes": ["This run failed a check, so its figures are only in these notes, as calculated, and aren't given as values. In r²SCAN the gap is only 0.17 eV, under our limit of 0.3 eV, below which a response of third order may be far off.", "The electrons' response keeps r²SCAN's own gap, which is about 0.3 eV on its k-mesh, though a mesh can miss the band edges. The cell is clamped, as above its acoustic resonances, so the part that a piezoelectric strain adds is left out.", "r in pm/V, with its electrons' and its ions' parts in brackets, and x along a and z along c: r₃₃ = −3.32 (−1.08, −2.24), r₂₂ = −2.48 (−0.65, −1.83), r₅₁ = −1.78 (−0.19, −1.59), r₁₃ = −1.06 (−0.21, −0.86), and symmetry gives the rest.", "The largest coefficient for any polarisation of the light and direction of the field is 3.80 pm/V, for light polarised at θ = 55° from z and φ = −30° from x, and a field at θ = 61° from z and φ = −30° from x. The clamped permittivity along that field is 33.9.", "Of that coefficient, taken as positive, the electrons give +0.78 pm/V and the ions +3.02. The ions' largest parts come from the vibrations at 62 cm⁻¹ (+2.25 pm/V, with its kinetic energy 81% on Sb and 12% on Mg) and 113 cm⁻¹ (+0.61 pm/V, with 68% on Zn and 23% on Sb).", "The electrons' refractive index n at low frequency is 3.769 for light polarised across c and 3.896 along it. A field E changes the refractive index n by −n³rE/2.", "The product n³r reaches 211 pm/V, for about the same light and field as r.", "The ratio of n³r to the clamped permittivity along the field reaches 6.22 pm/V, for about the same light and field as r.", "Spin–orbit coupling, which this response leaves out, closes the crystal's calculated gap, and if it closes the real one these values don't hold.", "The remaining notes are on the crystal's structure and ground state.", "Learned potentials relaxed some other structures of this formula and put them higher, and DFT didn't calculate them, so one may still be lower.", "In r²SCAN, a gap as narrow as this crystal's is often half the real one, or less."]}, "run_times": {"this_property": ["r²SCAN DFPT Raman tensors and χ⁽²⁾ with their ground state (5 atoms, 100 k-points, 847-point k-mesh for the density and further k-points of its own for the field's response): 9.5 min on 16 vCPUs (AMD EPYC).", "r²SCAN DFPT Γ-point phonons, permittivity and Born charges with their ground state (5 atoms, 240 k-points, 735-point k-mesh for the density and further k-points of its own for the field's response): 59 s on 16 vCPUs (AMD EPYC).", "Together these used 2.8 vCPU-hours."]}}